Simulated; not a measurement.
{"formula": "Ti6Co2N", "space_group": "P2_1/c", "property": "electric field gradients and quadrupole couplings", "method": {"name": "r²SCAN", "program": "dft", "known_error": "In our tests on 74 crystals, 83 quadrupole couplings of various elements lay typically 10% from the measured ones, and within 25% four times in five, though small ones can be far off."}, "notes": ["The gradients are for atoms at rest. Vzz is the tensor's principal value of largest size. A coupling is the size of eQVzz/h, for the isotope's tabulated quadrupole moment Q (Stone, IAEA, INDC(NDS)-0833, 2021). A site's number counts its element's sites in the structure's order."], "caution": "Some of these results are doubtful; see the notes after them.", "values": {"sites": {"Ti1": {"Vzz_1e21_V_per_m2": 3.65, "asymmetry": 0.19, "isotope": "49Ti", "quadrupole_coupling_size_MHz": 21.8, "highest_NQR_line_MHz": 4.65}, "Ti2": {"Vzz_1e21_V_per_m2": 3.49, "asymmetry": 0.36, "isotope": "49Ti", "quadrupole_coupling_size_MHz": 20.8, "highest_NQR_line_MHz": 4.41}, "Ti3": {"Vzz_1e21_V_per_m2": 2.76, "asymmetry": 0.45, "isotope": "49Ti", "quadrupole_coupling_size_MHz": 16.5, "highest_NQR_line_MHz": 3.47}, "Co": {"Vzz_1e21_V_per_m2": 2.79, "asymmetry": 0.45, "Vzz_axis": "at 58° to its shortest bond (to Ti)", "isotope": "59Co", "quadrupole_coupling_size_MHz": 28.4, "highest_NQR_line_MHz": 5.95}, "N": {"Vzz_1e21_V_per_m2": -0.53, "asymmetry": 0.46, "isotope": "14N", "quadrupole_coupling_size_MHz": 0.261, "highest_NQR_line_MHz": 0.226}}}, "structure": {"cell": {"a": 5.452, "b": 5.729, "c": 9.719, "beta": 123.09}, "sites": [["Ti", "4e", 0.1256, 0.0271, 0.2436], ["Ti", "4e", 0.2526, 0.6978, 0.0574], ["Ti", "4e", 0.3602, 0.1948, 0.0582], ["Co", "4e", 0.2937, 0.069, 0.7558], ["N", "2a", 0, 0, 0]], "relaxed_in": "r²SCAN", "starting_structure": "a calculated one from the Alexandria database"}, "ground_state": {"method": "r²SCAN", "program": "dft", "energy_above_hull_meV_per_atom": 99, "magnetic_order": "none"}, "notes_on_the_results": {"notes": ["By Löwdin's projections, Co's d orbitals hold 7.89 electrons, and dxy + dx²−y² − (dxz + dyz)/2 − dz² is −0.02, with z along the axis of Vzz. These counts move charge from anions to cations, so they compare only between sites with like neighbours, and to about 0.03 electron. A positive imbalance makes Vzz more positive, but uneven p orbitals, which aren't counted, often outweigh it.", "At Ti1, Ti2, Ti3 and N, a coarser mesh of k-points may change the gradient by up to a quarter, or by 0.04 × 10²¹ V/m² where it is small."]}, "run_times": {"this_property": ["r²SCAN single point with electric field gradients, 2 runs (18 atoms): 38 s (350 k-points) and 76 s (720 k-points) on 16 vCPUs (Intel Xeon).", "r²SCAN single point (18 atoms, 350 k-points): 42 s on 16 vCPUs (Intel Xeon).", "Together these used 42 vCPU-minutes."]}}